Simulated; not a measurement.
{"formula": "Fe5RhIr6", "space_group": "Cmmm", "property": "electric field gradients and quadrupole couplings", "method": {"name": "r²SCAN", "program": "dft", "known_error": "These runs use the DFT code's usual PAW data, as the ground state did."}, "notes": ["The gradients are for atoms at rest. Vzz is the tensor's principal value of largest size. A coupling is the size of eQVzz/h, for the isotope's tabulated quadrupole moment Q (Stone, IAEA, INDC(NDS)-0833, 2021). A site's number counts its element's sites in the structure's order.", "Spin–orbit coupling is left out, which can move the gradients at and beside Ir. In our tests it moved some heavy elements' by next to nothing, and Bi's in Bi₂Se₃ by over half.", "The gradients are those of the magnetic state, whose order, uneven filling of the orbitals or slight distortion can give a site a gradient or an asymmetry that the structure's symmetry forbids. Where it makes a site's atoms differ, the largest is given. An NQR line leaves out the hyperfine field of that order, which would split it.", "The remaining notes are on the crystal's structure and ground state.", "r²SCAN puts the magnetic metals Cr, Fe and Co too low in energy beside many of their compounds, so one that has been made can seem unstable, most of all where that element is among its competing phases.", "r²SCAN can give a metal moments that are too large, or that the real one lacks, and can choose the wrong order."], "caution": "Some of these results are doubtful; see the notes after them.", "values": {"sites": {"Fe1": {"Vzz_1e21_V_per_m2": 2.46, "asymmetry": 0.63}, "Fe2": {"Vzz_1e21_V_per_m2": -1.56, "asymmetry": 0.92}, "Fe3": {"Vzz_1e21_V_per_m2": -1.35, "asymmetry": 0.32}, "Rh": {"Vzz_1e21_V_per_m2": 2.64, "asymmetry": 0.99}, "Ir1": {"Vzz_1e21_V_per_m2": 8.49, "asymmetry": 0.78, "Vzz_axis": "along c", "isotope": "191Ir", "quadrupole_coupling_size_MHz": 168, "highest_NQR_line_MHz": 91.9}, "Ir2": {"Vzz_1e21_V_per_m2": 9.76, "asymmetry": 0.42, "Vzz_axis": "along c", "isotope": "191Ir", "quadrupole_coupling_size_MHz": 193, "highest_NQR_line_MHz": 99.0}}}, "structure": {"cell": {"a": 3.891, "b": 11.71, "c": 7.086}, "sites": [["Fe", "2a", 0, 0, 0], ["Fe", "4i", 0, 0.3332, 0], ["Fe", "4j", 0, 0.3373, 0.5], ["Rh", "2d", 0, 0, 0.5], ["Ir", "4l", 0, 0.5, 0.24], ["Ir", "8n", 0, 0.1675, 0.246]], "relaxed_in": "r²SCAN", "starting_structure": "a calculated one from the Alexandria database"}, "ground_state": {"method": "r²SCAN", "program": "dft", "energy_above_hull_meV_per_atom": 39, "magnetic_order": "antiferromagnetic"}, "notes_on_the_results": {"notes": ["By Löwdin's projections in the DFT code, Ir1's d orbitals hold 8.04 electrons, and dxy + dx²−y² − (dxz + dyz)/2 − dz² is −0.06, with z along the axis of Vzz; Ir2's d orbitals hold 8.06 electrons, and dxy + dx²−y² − (dxz + dyz)/2 − dz² is −0.10, with z along the axis of Vzz. These counts move charge from anions to cations, so they compare only between sites with like neighbours, and to about 0.03 electron. A positive imbalance makes Vzz more positive, but uneven p orbitals, which aren't counted, often outweigh it.", "The gradient at Ir1 and Ir2 is less sure than the known error says.", "At Fe1, Fe2, Fe3 and Rh, a coarser mesh of k-points may change the gradient by up to a quarter, or by 0.04 × 10²¹ V/m² where it is small.", "Where the asymmetry is near 1, Vzz's sign and axis say little."]}, "run_times": {"this_property": ["r²SCAN single point with electric field gradients (24 atoms, 576 k-points, spin-polarised): 3.4 min on 16 vCPUs (Intel Xeon).", "r²SCAN single point with electric field gradients on a coarser k-mesh as a check (24 atoms, 280 k-points, spin-polarised): 3.6 min on 16 vCPUs (Intel Xeon).", "r²SCAN single point (24 atoms, 280 k-points, spin-polarised): 2.2 min on 16 vCPUs (Intel Xeon).", "Together these used 2.4 vCPU-hours."]}}